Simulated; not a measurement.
{"formula": "CaTi2O4", "space_group": "Cmcm", "property": "thermal expansion", "method": {"name": "the quasi-harmonic approximation to first order (Grüneisen's relation), by finite displacements in r²SCAN+U", "program": "The DFT code for the forces and stresses, with our own scripts for the phonons and their sums", "known_error": "In our test of r²SCAN on 31 insulators without moments, mostly simple and all bonded in three dimensions, which left out unsettled results, the mean coefficient near 300 K was typically 9% from the measured one, and nine in ten were within 20%."}, "notes": ["Wavevectors q are in the reciprocal axes of the conventional cell.", "The remaining notes are on the crystal's structure and ground state.", "r²SCAN+U can choose the wrong magnetic order, or give one to a crystal that really has none.", "A U can give moments to a compound with one d electron that really has none, as it does the metal SrVO₃, and VO₂, whose ions really pair."], "caution": "The crystal's structure or ground state is in some doubt; see the notes after the results.", "values": {"mean_linear_expansion_at_300_K_1e-6_per_K": null}, "structure": {"cell": {"a": 3.094, "b": 10.025, "c": 9.986}, "sites": [["Ca", "4c", 0, 0.1142, 0.25], ["Ti", "8f", 0, 0.368, 0.0678], ["O", "4a", 0, 0, 0], ["O", "4c", 0, 0.4408, 0.25], ["O", "8f", 0, 0.2722, 0.6072]], "relaxed_in": "r²SCAN+U (U = 1.4 eV on Ti)", "starting_structure": "a measured one from the Crystallography Open Database"}, "ground_state": {"method": "r²SCAN+U", "program": "dft", "energy_above_hull_meV_per_atom": 0, "magnetic_order": "antiferromagnetic"}, "notes_on_the_results": {"notes": ["The expansion isn't settled, since its modes vary so much over the zone that these wavevectors don't stand for them, to judge by the learned potential PET-OMat, on a structure that the potential relaxed and DFT didn't. Also, its wavevectors have to be checked by a finer set, which would probably take longer than a run is given here. The numbers that follow may be far off, and aren't counted as results. The phonons are frozen waves at 2 special wavevectors, in supercells of up to 56 atoms, with the crystal pulled and pushed by up to 0.8%. The wavevectors were chosen from the lattice alone, since none of the learned potentials could guide the choice.", "At 300 K the mean linear coefficient is 8.0 × 10⁻⁶/K: 9.4 along a, 7.4 along b and 7.3 along c. The mean coefficient is 2.4 at 100 K, 6.1 at 200 K, 8.9 at 400 K, 9.4 at 500 K, 9.8 at 700 K, 10.1 at 1000 K and 10.2 at 1300 K, and averages 9.5 from 300 to 1000 K. The modes and the stiffness are kept as at 0 K, so above 300 K a real crystal's coefficient usually rises further than these do.", "At 300 K the coefficient is the mean Grüneisen parameter, 1.42, times the heat capacity, 2.89 J/(K cm³), over three times the bulk modulus, 170.8 GPa by Reuss's bound, all at the volume that zero-point motion gives at 0 K. The first two multiply to the thermal pressure coefficient, by which the pressure rises at fixed volume: 4.10 MPa/K. The full quasi-harmonic approximation, which lets the crystal soften as it swells and here, as a simplification, takes each frequency as a straight line in the strain, gives 8.3 × 10⁻⁶/K, and in insulators tends to overshoot.", "The lowest third of the modes, at 201 cm⁻¹ on average and with 46% of their kinetic energy on Ti, have a Grüneisen parameter of 1.18, and add 2.6 × 10⁻⁶/K to the mean coefficient. For the middle third (352 cm⁻¹, 58% on O) those are 1.67 and 3.2, and for the highest (510 cm⁻¹, 90% on O) 1.45 and 2.2. Each parameter may be off by 0.4 or more. Modes with a negative Grüneisen parameter cancel under 1% of what the rest adds.", "If the cell were held, the thermal pressure would grow by 4.21 along a, 4.02 along b and 4.06 along c, in MPa/K. The compliances that turn that into strain, at the volume of 0 K, are S₁₁ = 4.76, S₂₂ = 5.23, S₃₃ = 3.90, S₁₂ = −1.91, S₁₃ = −0.73 and S₂₃ = −1.38 per TPa.", "Zero-point motion changes the static crystal's volume by +0.79%, and warming to 300 K by a further +0.37%, which makes 11.19 Å³ per atom. That takes the bulk modulus from the static crystal's 176.1 GPa to 168.3. The heat capacity at 300 K is 19.4 J/(K·mol of atoms) at constant volume, and 19.6 at constant pressure.", "The calculated modes' frequencies follow, in cm⁻¹ at the volume of 0 K, with each one's Grüneisen parameter under an even pressure in brackets. At q = (1/4, 1/4, 0), which stands for 50.0% of the zone: 120 (1.56), 132 (1.52), 151 (1.24), 166 (1.44), 178 (1.16), 193 (1.27), 201 (1.05), 202 (1.46), 212 (1.62), 240 (1.07), 247 (1.34), 247 (1.22), 262 (0.85), 279 (1.29), 281 (1.67), 294 (1.23), 300 (0.92), 317 (1.23), 330 (1.18), 338 (1.38), 360 (1.58), 365 (1.33), 370 (2.27), 380 (1.99), 394 (2.07), 401 (1.76), 403 (1.58), 412 (1.83), 423 (2.13), 433 (1.70), 435 (2.22), 443 (1.55), 452 (1.81), 455 (1.43), 463 (1.49), 486 (1.33), 501 (1.20), 550 (1.04), 595 (1.00), 610 (1.22), 624 (0.85), 671 (1.18). At q = (1/4, 3/4, 0), which stands for 50.0% of the zone: 137 (−0.06), 142 (1.76), 147 (1.75), 164 (0.98), 174 (0.77), 185 (0.93), 186 (0.74), 198 (1.45), 213 (0.75), 223 (0.78), 236 (0.98), 251 (1.21), 264 (1.09), 273 (1.76), 288 (1.27), 298 (1.54), 308 (1.50), 319 (1.49), 334 (1.91), 340 (2.10), 350 (1.81), 354 (1.54), 370 (1.76), 373 (2.37), 376 (2.23), 390 (2.05), 402 (1.58), 405 (2.04), 407 (1.59), 427 (1.73), 443 (2.18), 446 (1.60), 459 (1.61), 462 (1.16), 467 (1.48), 484 (1.38), 521 (1.08), 547 (1.03), 574 (1.01), 621 (1.24), 622 (0.81), 652 (1.15).", "In DFT the crystal has no imaginary mode at the wavevectors that were calculated for these numbers, at the volume that it has at rest. It is stable throughout the zone in the learned potential PET-OMat, on a structure that the potential relaxed and DFT didn't. Left out are defects, melting and other changes of phase, and any anharmonicity beyond the modes' shift with strain. The spins are held in their order of 0 K at every temperature, so the change of volume as that order is lost, as in Invar, is left out too, as is their heat capacity. Heat's excitation of an ion's low-lying d or f levels isn't calculated, so where such levels are unequally filled the axes can be far off.", "A separate calculation of its harmonic spectrum, by frozen waves, found no imaginary mode at its own wavevectors.", "The remaining notes are on the crystal's structure and ground state.", "Only estimates put some other structures of this formula higher, so one may still be lower. They rest on stored DFT results in the DFT code's r²SCAN+U+rVV10, shifted by a fit to the scale of the DFT code's r²SCAN+U. Only the shift depends on structures that a learned potential relaxed.", "The lowest calculated mixture of competing phases rests on the fitted energy of Ti, with which that metal's compounds are usually off by 0.1 eV for each of its atoms, and seldom by over 0.3. Alloys and other metal-rich compounds of Ti are left out in r²SCAN+U, and one of them might lower the mixture."]}, "run_times": {"this_property": ["The learned potential PET-OMat, relaxation, and quasi-harmonic phonons in supercells (14-atom unit cell): 3.9 min on 4 vCPUs (Intel Xeon).", "r²SCAN+U single point, 182 runs (spin-polarised): from 11 s (28 atoms, 90 k-points) to 2.5 min (56 atoms, 40 k-points) on 16 vCPUs, summing to 4.7 h.", "Together these used 75 vCPU-hours."]}}